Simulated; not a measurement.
{"formula": "CaYNi2As2", "space_group": "P-3m1", "property": "relaxed structure and formation energy", "method": {"name": "r²SCAN", "program": "dft", "known_error": "On compounds other than oxides and halides in our tests, it missed measured formation enthalpies by 0.06 eV per atom and volumes by 1.6% on average. Its competing phases and elements may have used any of our builds. Put on one zero, their energies agreed within 0.13 meV per atom in nine of ten, but about one magnetic run in fifty ended in another state."}, "notes": ["A learned potential took the relaxation's first steps, and DFT finished it. No distortion of lower symmetry was looked for, except any that an order of spins or orbitals brings, so the crystal may be unstable against one.", "The hull is built from a list of measured and predicted phases of these elements, in the same method. Most of those were relaxed by a learned potential and then loosely by DFT, which in a few left the potential's cell as it was.", "In our tests the cohesive energies of 22 transition metals missed by 0.4 eV per atom on average, and a compound carries its elements' errors in proportion.", "The states at the Fermi level are averaged over about 0.1 eV.", "Our list of phases has no other structure of this formula, so none was compared."], "structure": {"cell": {"a": 4.009, "c": 8.059}, "sites": [["Ca", "1a", 0, 0, 0], ["Y", "1b", 0, 0, 0.5], ["Ni", "2d", "1/3", "2/3", 0.2641], ["As", "2d", "1/3", "2/3", 0.7451]], "relaxed_in": "r²SCAN", "before_relaxation": {"source": "a calculated one from the Alexandria database", "space_group": "P-3m1", "cell": {"a": 4.047, "c": 8.068}, "sites": [["Ca", "1a", 0, 0, 0], ["Y", "1b", 0, 0, 0.5], ["Ni", "2d", "1/3", "2/3", 0.2629], ["As", "2d", "1/3", "2/3", 0.7438]]}}, "values": {"formation_energy_eV_per_atom": -1.054, "energy_above_hull_meV_per_atom": 5, "cohesive_energy_eV_per_atom": 4.6, "band_gap_eV": 0.0, "states_at_fermi_level_per_eV_per_atom": 0.28, "unenhanced_sommerfeld_coefficient_mJ_per_K2_per_mol_of_atoms": 0.65, "density_g_per_cm3": 5.87, "volume_Å3_per_atom": 18.69, "magnetic_order": "none", "dimensions_of_bonding": 3, "is_polar": false, "nearest_neighbours_Å": {"Ni–As": 2.32, "Y–Ni": 3.0, "Ca–As": 3.09}, "neighbours": {"Ca": "6 As at 3.09 Å [CaAs₆ octahedron, angles 81 to 99°]", "Y": "6 Ni at 3.00 Å and 6 As at 3.04 Å [YAs₆ octahedron, angles 82 to 98°]", "Ni": "3 As at 2.32 Å and 3 Y at 3.00 Å [NiAs₃ trigonal plane]", "As": "3 Ni at 2.32 Å, 3 Y at 3.04 Å and 3 Ca at 3.09 Å"}, "shortest_distances_of_other_pairs_Å": {"Ca–Ni": 3.14}, "lowest_mixture_of_other_formulas": [{"formula": "CaNiAs", "space_group": "P6_3/mmc", "share_of_atoms": 0.5, "formation_energy_eV_per_atom": -0.908, "structure_is_from": "our own calculations"}, {"formula": "YAs", "space_group": "Fm-3m", "share_of_atoms": 0.333, "formation_energy_eV_per_atom": -1.816, "structure_is_from": "the Materials Project"}, {"formula": "Ni", "share_of_atoms": 0.167}], "energy_above_that_mixture_meV_per_atom": 5}, "notes_on_the_results": {"notes": ["Through its 6 As, Ca shares faces with 2 Y, edges with 6 Ca and 6 Ni, and corners with 12 Y and 6 Ni. Through its 6 As, Y shares faces with 2 Ca, edges with 6 Y and 6 Ni, and corners with 12 Ca and 6 Ni. Through its 3 As, Ni shares edges with 3 Ca and 3 Y, and corners with 3 Ca, 3 Y and 6 Ni (Ni–As–Ni 120°).", "The formation energy is relative to fcc Ca, hcp Y (ferromagnetic in r²SCAN, unlike the real metal; the moments lower that metal by about 40 meV per Y atom), ferromagnetic fcc Ni and black As (not its usual form).", "The relaxed crystal is itself among the listed phases, one from Alexandria.", "No lower state came from starting with parallel spins."]}, "run_times": {"relaxation_and_ground_state": ["The learned potential PET-OMat, first guess at the structure, which DFT may not use (6 atoms): 9 s on 4 vCPUs (AMD EPYC).", "r²SCAN single point, 5 runs (6 atoms): from 8 s (375 k-points, light settings) to 14 s (882 k-points) on 4 vCPUs (AMD EPYC), summing to 53 s.", "r²SCAN relaxation (6 atoms, 405 k-points, 4 steps): 19 s on 4 vCPUs (AMD EPYC).", "r²SCAN single point with band energies (6 atoms, 450 k-points, bands at 223 k-points): 21 s on 4 vCPUs (AMD EPYC).", "Together these used 6.8 vCPU-minutes."]}}